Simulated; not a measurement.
{"step": "Ti(NH)Br* → Ti(NH)* + Br*", "face": "TiN(100)", "about": "Part of a network of reactions for the thermal atomic layer deposition of TiN on itself. The slab was cut from the crystal at rev-vdW-DF2's lattice (a = 4.230 Å), and is 6.4 Å thick, with its lowest 50% of atoms held and N and Ti outermost. In rev-vdW-DF2 it had the lowest surface energy of 6 endings with the film's own formula, of 6 low-index faces that aren't polar, each in its smallest cell. In rev-vdW-DF2's tests of this slab with Cl, CO and an adatom, a finer k-mesh than the energies' moved an energy of adsorption by up to 0.03 eV (1.4%), a wider cell (where the site was the same) by 0.010 eV (0.5%), and more held layers by 0.12 eV (6.2%), where the percentages are of those energies' mean size. Its low work function can bring the program's warning of density in the vacuum, but 7.5 Å more vacuum moved the energies of NH₃, NH₂ and Br by under 0.001 eV (0.1% of their binding). Vibrations are taken on a rigid slab, so by the reduced mass the stretch of a bond to one of its N, other than H's, can be a quarter or more too low.", "method": "Plane-wave PAW DFT in our DFT code. rev-vdW-DF2 made the structures and vibrations, from starts that learned potentials proposed, and r²SCAN+rVV10, optB88-vdW and RPBE are single points on those structures. optB88-vdW is close kin to rev-vdW-DF2, so their agreement shows little, and RPBE has no dispersion, so it binds large fragments too weakly. A star marks what is adsorbed. Each fragment is alone in its cell on a clean face, where a film that grows is crowded and rough. Energies are electronic, with no zero-point energy unless they say so. The slab is Ti48N48, with its lowest 48 atoms held, in a cell of 1.07 nm² by 22.5 Å, with a dipole correction. Its k-mesh is 2×2 shifted for structures and 3×3 for energies, which are extrapolated from a Gaussian smearing of 0.2 eV. Each energy had a search for lower electronic states. rev-vdW-DF2's also tested for a magnet, and the other methods have spin only where it found one. Wavenumbers are with the slab held still, so by the reduced mass the stretch of a bond to one of its atoms is too low, by up to about half where that atom is much the lighter. Reactants and products are each at their lowest found, and apart, from runs that aren't among those timed here. Atoms count as bonded within 1.22 times the sum of their covalent radii plus 0.1 Å, and hollows of different stacking aren't told apart.", "search": "The learned potential PET-MAD began 18 scans and 40 guesses with the bonds half made, and refined the lowest, which it also tried at 24 other places. Another learned potential climbed from 32 copies of the lowest tops. DFT tried 2 of the lowest paths, and a lower one may exist. Moves between sites and conformers are taken to be faster than the step. One calculator jumped between all these structures, which is the likely cause of any warning on its trajectory's energy.", "known_errors": ["Against 15 barriers of small molecules on Ru, Rh, Ir and NiAl, derived from measurements (three are those of functionals that match molecular beams, one of them RPBE), the mean absolute error was 0.41 eV (46% of the mean size) in rev-vdW-DF2, 0.50 (55%) in r²SCAN+rVV10, 0.35 (39%) in optB88-vdW and 0.16 (18%) in RPBE. On average rev-vdW-DF2 put the 7 from the gas 0.56 eV (77%) too low, the 5 splittings on the surface 0.29 eV (31%) too low and the 3 recombinations 0.28 eV (22%) too high. In rev-vdW-DF2, 29 differences between them of over 0.2 eV (0.87 on average) were 58% off, and 86% had the right sign. So rev-vdW-DF2 missed our pass mark (0.2 eV and 25%, with differences under 50% off and 85% right in sign). RPBE met it. Trends between faces are barely tested. No measured case had a halogen, a precursor or a large ligand, or was on Mo or a silicide.", "In all 26 whole reactions that were checked against tabulated enthalpies (of metal halides, carbonyls and RuO₄), all four methods put the way from the gaseous precursor to the film too far uphill, by a mean 1.6 to 1.9 eV a molecule (47% to 57% of the mean size). Their spread doesn't show this error, and how it's shared among the steps is unknown.", "A random 162 steps were searched again on PET-MAD alone, about three times as hard and from another seed. In rev-vdW-DF2 its top was over 0.1 eV lower (about 14% of a typical barrier) in 24, and that much higher in 11. Only 10 of the lower ones were converged saddles that lead to the products, and those were at most 0.5 eV lower.", "As a test of the program alone, VASP made r²SCAN+rVV10 single points on the same structures for 1099 steps of smaller fragments without spin. Its barriers differed from our DFT code's by a mean 0.004 eV (0.6% of their mean size), and by at most 0.03."], "outcome": "The top is a saddle that was converged on DFT's forces, with a negative curvature along its mode. DFT relaxations from its two sides gave the structures before and after it. Those could stop at 0.05 eV/Å, so either may be a shelf and no true minimum.", "top_above_the_reactants_eV": {"rev-vdW-DF2": 1.29, "r²SCAN+rVV10": 1.41, "optB88-vdW": 1.28, "RPBE": 1.3, "range": "0.13 eV, 10% of their mean size (0.13 eV without RPBE)"}, "reaction_energy_eV": {"rev-vdW-DF2": 1.39, "r²SCAN+rVV10": 1.51, "optB88-vdW": 1.38, "RPBE": 1.36, "range": "0.15 eV, 11% of their mean size (0.13 eV without RPBE)", "signs": "agree"}, "rates": {"about": "By transition-state theory, at kT/h over the highest in free energy of the top and the two sides, with no tunnelling, diffusion or count of equivalent paths. Where two fragments meet, a constant is per site, and is to be multiplied by both coverages. The adsorbate's atoms vibrate harmonically on a rigid slab, with imaginary modes and those under 50 cm⁻¹ raised to that, which understates the entropy of what is loosely bound.", "°C": [200, 300, 400], "forward": {"rev-vdW-DF2_zero_point_change_to_the_top_eV": -0.02, "rev-vdW-DF2_prefactor_over_the_top_at_300_°C_per_s": "3.3e+12", "log10_rate_constant_per_s": {"rev-vdW-DF2": [-1.0, 1.4, 3.0], "r²SCAN+rVV10": [-2.3, 0.3, 2.2], "optB88-vdW": [-0.9, 1.5, 3.2], "RPBE": [-1.1, 1.3, 3.0], "range": [1.4, 1.2, 1.0], "range_without_RPBE": [1.4, 1.2, 1.0]}}, "backward": {"rev-vdW-DF2_zero_point_change_to_the_top_eV": 0.01, "rev-vdW-DF2_prefactor_over_the_top_at_300_°C_per_s": "8.4e+11", "log10_rate_constant_per_s": {"rev-vdW-DF2": [12.9, 12.8, 12.6], "r²SCAN+rVV10": [12.9, 12.7, 12.6], "optB88-vdW": [13.0, 12.8, 12.7], "RPBE": [12.5, 12.4, 12.3], "range": [0.5, 0.4, 0.4], "range_without_RPBE": [0.1, 0.1, 0.1]}}}, "in_rev-vdW-DF2": {"apart": {"Ti(NH)Br*": "Ti to 1 N and 4 Ti; Br to 1 Ti; N to 1 Ti", "Ti(NH)*": "Ti to 1 N and 4 Ti; N to 1 Ti", "Br*": "Br to 1 Ti"}, "along_the_path": {"before": {"eV_against_the_top_on_the_structures_mesh": -1.32, "parting_Ti1–Br2_Å": 2.49, "bonded": "Ti to 1 N and 4 Ti; Br to 1 Ti; N to 1 Ti"}, "top": {"eV_against_the_top_on_the_structures_mesh": 0.0, "parting_Ti1–Br2_Å": 4.28, "bonded": "Ti to 1 N and 4 Ti; Br to 1 Ti; N to 1 Ti"}, "after": {"eV_against_the_top_on_the_structures_mesh": 0.0, "parting_Ti1–Br2_Å": 4.45, "bonded": "Ti to 1 N and 4 Ti; Br to 1 Ti; N to 1 Ti"}}, "at_the_top": {"bonds_to_the_slab_Å": {"Ti1–N(s)": [1.9], "Ti1–Ti(s)": [2.83, 2.91, 3.07, 3.08], "Br2–Ti(s)": [2.63], "N3–Ti(s)": [2.05]}, "own_bonds_Å": {"Ti1–N3": 1.8, "N3–H4": 1.02}, "bader_charge_e": -0.51, "bader_charges_e": {"Ti1": 1.12, "Br2": -0.7, "N3": -1.32, "H4": 0.38}, "work_function_eV": {"clean": 3.17, "with_it": 3.89}, "d_band_centre_of_the_bonded_atoms_when_clean_eV": 0.79, "largest_move_of_a_slab_atom_Å": 0.21, "wavenumbers_cm-1": "3i 50 86 133 141 176 288 306 363 497 736 3421", "structure_Å": "Ti1 0.00 0.00 1.94; Br2 2.40 -3.48 2.58; N3 -0.44 1.74 2.08; H4 -0.58 2.49 2.77; Ti(s) -0.54 2.05 0.06; Ti(s) 2.06 0.36 -0.09; Ti(s) -2.26 -0.53 -0.08; Ti(s) 0.34 -2.24 -0.13; N(s) -0.09 -0.09 0.04; Ti(s) 2.81 -3.81 0.00"}}, "notes": ["In rev-vdW-DF2, r²SCAN+rVV10, optB88-vdW, RPBE the top lies below the reactants or the products, so the barrier is only the rise to the higher of those."], "run_times": ["a search for a fragment's poses with the learned potential PET-MAD (100 atoms): 329 s on 16 vCPUs (AMD EPYC).", "a search for a step's saddles with the learned potential PET-MAD (100 atoms): 376 s on 16 vCPUs (AMD EPYC).", "rev-vdW-DF2 search for a saddle and its ends in our DFT code, with the learned potential PET-MAD choosing the steps (100 atoms): 986 s on 16 vCPUs (Intel Xeon).", "rev-vdW-DF2 relaxation of a slab in our DFT code (96 atoms): 72 s on 16 vCPUs (Intel Xeon).", "rev-vdW-DF2 single point on a slab in our DFT code, with a search for lower electronic states, 3 runs (96 to 100 atoms): 50 to 317 s each on 16 vCPUs (AMD EPYC, Intel Xeon).", "r²SCAN+rVV10 single point on a slab in our DFT code, with a search for lower electronic states, 2 runs (96 to 100 atoms): 131 to 362 s each on 16 vCPUs (AMD EPYC, Intel Xeon).", "optB88-vdW single point on a slab in our DFT code, with a search for lower electronic states, 2 runs (96 to 100 atoms): 50 to 105 s each on 16 vCPUs (Intel Xeon).", "RPBE single point on a slab in our DFT code, with a search for lower electronic states, 2 runs (96 to 100 atoms): 40 to 47 s each on 16 vCPUs (AMD EPYC, Intel Xeon).", "searches for saddles and their ends with a learned potential, and not DFT (100 atoms): 27 s on one shared H100.", "rev-vdW-DF2 force constants of an adsorbate by finite differences in our DFT code (100 atoms): 449 s on 16 vCPUs (Intel Xeon)."]}